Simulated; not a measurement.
{"subject": "Diffusion of Li along the Σ3 (112)[1-10] symmetric tilt boundary of Mo (bcc)", "series": ["Solutes and the host's own atoms diffusing along the Σ3 (112)[1-10] symmetric tilt boundary of Mo (bcc), in which the moving element changes", "Diffusion of Li along grain boundaries of Mo (bcc), in which the boundary changes", "Diffusion of Li along the Σ3 (112)[1-10] symmetric tilt boundary of metals, in which the host changes"], "method": "Plane-wave PAW r²SCAN, at a cutoff of 450 eV, with no spin–orbit coupling, zero-point energy, tunnelling or entropy. The periodic cell has 120 sites and one defect, 8.9 Å from its images. Its size is fixed, as are the atoms at its second boundary, 12.9 Å away. The perfect crystal's cell has 128 sites, and meshes that are about as dense. A learned potential proposed the defect's forms and the hops between them, some of several atoms at once, within about 4.5 Å of the boundary. An optimiser of ours then relaxed on r²SCAN's forces the forms that might be lowest, and the forms and saddles of the lowest routes, aiming at 0.03 eV/Å, on 6 k-points and with a Gaussian smearing of 0.25 eV. Those runs had no spin. It passed by those of the host's hops that the potential, corrected by the case's DFT results, put about 0.3 eV or more under their route's top. For some lesser hop it found only a path that stays under the route's top, and no saddle. Hops in which atoms pass from site to site in a ring round the cell were left out. Each relaxed hop was traced from end to end, in steps that move no atom by more than about 1 Å, so a short one may have no points but its ends and its top. No frequencies were calculated. Each energy is a single point on 30 k-points, with a search for lower electronic states, extrapolated from a smearing of 0.15 eV. There the program solves a few k-points and interpolates to the rest, and the search's trials take a coarser mesh. The other methods are such single points on r²SCAN's deciding structures, on 30 k-points, scaled to their own volume of Mo: PBEsol (300 eV, lengths × 0.9932) and RPBE (300 eV, lengths × 1.008). Lengths, charges and moments are r²SCAN's. A route is a chain of hops that carries Li on without end, at least partly along the named direction, and its migration barrier is its highest point over that defect's lowest form. A guest and its vacancy or extra atom travel together, within about half the cell's width, so routes on which they part are left out. Each activation energy counts from the lowest state in its own cell, so where the boundary binds the mover it can have a higher one than the crystal and still carry more. An activation energy adds the cost of forming that defect from the lowest state of Li in the same cell, with the host's atoms taken from or given to the perfect crystal.", "known_errors": "In random cases without a gap, a second search, twice as hard and on another potential, changed the easiest direction's value by 0.03 eV on average (2% of the mean value), and by over 0.1 eV in 4 of 32, and the other direction's by 0.02 eV on average (1% of the mean value), and by over 0.1 eV in 3 of 32. In tests, mostly of metals' grain boundaries, a new search in a cell of about twice the area changed the easiest direction's value by 0.15 eV on average (8% of the mean value), and by over 0.1 eV in 7 of 12, and the other direction's by 0.13 eV on average (6% of the mean value), and by over 0.1 eV in 3 of 11. One ordered boundary or interface at 0 K isn't a real one, which is more disordered and has many routes.", "lab_check": "This sort missed its lab check, of activation energies in metals. Differences between guests in one metal were off by 0.41 eV, or 148% of their measured size. Differences between metals' self-diffusion were off by 0.50 eV, or 54% of their measured size. Most guests' measurements are of the triple product, which includes segregation, and were compared with the route's top over the guest in the perfect crystal. The median of three of our higher-energy boundaries stood for a polycrystal. Each was taken in its easiest direction, though a real polycrystal needs the harder ones too.", "clean_boundary": {"method": "r²SCAN", "crystal": "bcc", "sigma": 3, "disorientation_deg": 60.0, "energy_J_m2": 0.627, "excess_volume_A": 0.07, "work_of_separation_J_m2": 5.64, "roomiest_hole_radius_A": 1.95, "roomiest_hole_radius_in_the_bulk_A": 1.76, "repeat_in_coincidence_cells": 1, "found_by": "A search of 3,682 trials on interatomic potentials, ranked by the learned PET-MAD, varied the grains' slide, the boundary's number of atoms and its repeat, at the crystal's composition. r²SCAN relaxed the lowest candidates, and this is the lowest of those that ended soundly, or the simplest that ties with it."}, "in_the_perfect_crystal": [{"defect": "Li on a site", "searched": {"PET-MAD": {"starts": 5, "forms": 1}, "r²SCAN": {"forms": 1}}, "forms": [{"form": "A", "Li": {"neighbours_A": {"Mo": [2.74, 2.74, 2.75, 2.75, 2.75, 2.75, 2.75, 2.75, 3.11, 3.11, 3.11, 3.11, 3.11, 3.11]}, "next_atom_beyond_those_A": 4.45, "Voronoi_volume_A3": 15.7, "from_the_nearest_Mo_site_A": 0.0, "Bader_charge_e": 0.83}, "over_the_lowest_form_eV": {"r²SCAN": 0.0}}], "lowest_form_over_the_lowest_state_of_Li_here_eV": {"r²SCAN": 0.0, "PBEsol": 0.0, "RPBE": 0.0}}, {"defect": "Li in place of Mo, with one Mo vacancy", "searched": {"PET-MAD": {"starts": 25, "forms": 7, "paths": 17}, "r²SCAN": {"forms": 6, "paths": 2, "further_tops_looked_at": 4}}, "forms": [{"form": "A", "Li": {"neighbours_A": {"Mo": [2.73, 2.73, 2.73, 2.76, 2.76, 2.76, 2.84, 3.05, 3.05, 3.06, 3.17, 3.17, 3.17]}, "next_atom_beyond_those_A": 4.34, "Voronoi_volume_A3": 17.5, "from_the_nearest_Mo_site_A": 0.11, "Bader_charge_e": 0.83}, "emptiest_Mo_site_before_it_was_emptied": {"neighbours_A": {"Mo": [2.73, 2.73, 2.73, 2.73, 2.73, 2.73, 2.73, 2.73, 3.15, 3.15, 3.15, 3.15, 3.15, 3.15]}, "next_atom_beyond_those_A": 4.46, "Voronoi_volume_A3": 15.6}, "nearest_atom_to_that_site_now_A": 2.62, "Li_to_that_A": 2.62, "over_the_lowest_form_eV": {"r²SCAN": 0.0}}, {"form": "B", "Li": {"neighbours_A": {"Mo": [2.74, 2.74, 2.75, 2.75, 2.75, 2.75, 2.75, 2.76, 3.1, 3.11, 3.11, 3.11, 3.11, 3.11]}, "next_atom_beyond_those_A": 4.45, "Voronoi_volume_A3": 15.7, "from_the_nearest_Mo_site_A": 0.0, "Bader_charge_e": 0.83}, "emptiest_Mo_site_before_it_was_emptied": {"neighbours_A": {"Mo": [2.73, 2.73, 2.73, 2.73, 2.73, 2.73, 2.73, 2.73, 3.15, 3.15, 3.15, 3.15, 3.15, 3.15]}, "next_atom_beyond_those_A": 4.46, "Voronoi_volume_A3": 15.6}, "nearest_atom_to_that_site_now_A": 2.7, "Li_to_that_A": 5.22, "over_the_lowest_form_eV": {"r²SCAN": 0.02}}, {"form": "C", "Li": {"neighbours_A": {"Mo": [2.74, 2.74, 2.74, 2.75, 2.75, 2.75, 2.75, 2.75, 3.11, 3.11, 3.11, 3.11, 3.11, 3.11]}, "next_atom_beyond_those_A": 4.45, "Voronoi_volume_A3": 15.7, "from_the_nearest_Mo_site_A": 0.0, "Bader_charge_e": 0.83}, "emptiest_Mo_site_before_it_was_emptied": {"neighbours_A": {"Mo": [2.73, 2.73, 2.73, 2.73, 2.73, 2.73, 2.73, 2.73, 3.15, 3.15, 3.15, 3.15, 3.15, 3.15]}, "next_atom_beyond_those_A": 4.46, "Voronoi_volume_A3": 15.6}, "nearest_atom_to_that_site_now_A": 2.71, "Li_to_that_A": 7.05, "over_the_lowest_form_eV": {"r²SCAN": 0.05}}, {"form": "D", "Li": {"neighbours_A": {"Mo": [2.75, 2.75, 2.75, 2.75, 2.75, 2.75, 2.75, 2.75, 3.1, 3.1, 3.11, 3.11, 3.11, 3.11]}, "next_atom_beyond_those_A": 4.45, "Voronoi_volume_A3": 15.7, "from_the_nearest_Mo_site_A": 0.0, "Bader_charge_e": 0.83}, "emptiest_Mo_site_before_it_was_emptied": {"neighbours_A": {"Mo": [2.73, 2.73, 2.73, 2.73, 2.73, 2.73, 2.73, 2.73, 3.15, 3.15, 3.15, 3.15, 3.15, 3.15]}, "next_atom_beyond_those_A": 4.46, "Voronoi_volume_A3": 15.6}, "nearest_atom_to_that_site_now_A": 2.69, "Li_to_that_A": 4.45, "over_the_lowest_form_eV": {"r²SCAN": 0.09}}], "lowest_form_over_the_lowest_state_of_Li_here_eV": {"r²SCAN": 3.05, "PBEsol": 3.0, "RPBE": 2.77}, "main_hops": [{"hop": 1, "between_forms": ["A", "A"], "atoms_that_move_A": [["Li", 2.52]], "Li_at_the_top": {"neighbours_A": {"Mo": [2.66, 2.66, 2.66, 2.66, 2.66, 2.66]}, "next_atom_beyond_those_A": 3.38, "Voronoi_volume_A3": 19.3, "Bader_charge_e": 0.83}, "top_over_its_two_ends_eV": {"r²SCAN": [0.5, 0.5]}, "top_over_the_lowest_form_eV": {"r²SCAN": 0.5}}, {"hop": 2, "between_forms": ["A", "D"], "atoms_that_move_A": [["Mo", 2.67]], "Mo_at_the_top": {"neighbours_A": {"Mo": [2.64, 2.66, 2.66, 2.67, 2.68, 2.7]}, "next_atom_beyond_those_A": 3.28, "Voronoi_volume_A3": 19.2, "Bader_charge_e": 0.09}, "top_over_its_two_ends_eV": {"r²SCAN": [1.35, 1.25]}, "top_over_the_lowest_form_eV": {"r²SCAN": 1.35}}], "lowest_route_in_any_direction": {"hops_in_a_repeat": 7, "repeat_A": 2.74, "highest_hop": 2, "migration_barrier_eV": {"r²SCAN": 1.35, "PBEsol": 1.26, "RPBE": 1.19}}}, {"defect": "Li as an interstitial, or on a site beside an interstitial Mo atom", "searched": {"PET-MAD": {"starts": 59, "forms": 6, "paths": 396}, "r²SCAN": {"forms": 1, "paths": 2, "further_tops_looked_at": 49}}, "forms": [{"form": "A", "Li": {"neighbours_A": {"Mo": [2.03, 2.03, 2.31, 2.31, 2.32, 2.32]}, "next_atom_beyond_those_A": 3.51, "Voronoi_volume_A3": 10.8, "from_the_nearest_Mo_site_A": 1.57, "Bader_charge_e": 0.73}, "over_the_lowest_form_eV": {"r²SCAN": 0.0}}], "lowest_form_over_the_lowest_state_of_Li_here_eV": {"r²SCAN": 4.47, "PBEsol": 4.54, "RPBE": 4.44}, "main_hops": [{"hop": 1, "between_forms": ["A", "A"], "atoms_that_move_A": [["Li", 2.73]], "Li_at_the_top": {"neighbours_A": {"Mo": [1.97, 2.01, 2.25, 2.38, 2.44]}, "next_atom_beyond_those_A": 2.89, "Voronoi_volume_A3": 11.5, "Bader_charge_e": 0.74}, "top_over_its_two_ends_eV": {"r²SCAN": [0.15, 0.15]}, "top_over_the_lowest_form_eV": {"r²SCAN": 0.15}}], "lowest_route_in_any_direction": {"hops_in_a_repeat": 1, "repeat_A": 2.74, "highest_hop": 1, "migration_barrier_eV": {"r²SCAN": 0.15, "PBEsol": 0.17, "RPBE": 0.14}}}], "at_the_boundary": [{"defect": "Li on a site", "searched": {"PET-MAD": {"starts": 20, "forms": 4}, "r²SCAN": {"forms": 3}}, "forms": [{"form": "A", "Li": {"height_A": 1.39, "neighbours_A": {"Mo": [2.68, 2.69, 2.7, 2.7, 2.73, 2.77, 2.82, 2.83, 3.02, 3.11, 3.11, 3.13, 3.13]}, "next_atom_beyond_those_A": 3.81, "Voronoi_volume_A3": 15.8, "from_the_nearest_Mo_site_A": 0.06, "Bader_charge_e": 0.82}, "over_the_lowest_form_eV": {"r²SCAN": 0.0}}], "lowest_form_over_the_lowest_state_of_Li_here_eV": {"r²SCAN": 0.0, "PBEsol": 0.0, "RPBE": 0.0}}, {"defect": "Li in place of Mo, with one Mo vacancy", "searched": {"PET-MAD": {"starts": 111, "forms": 109, "paths": 454}, "r²SCAN": {"forms": 17, "paths": 10, "further_tops_looked_at": 8}}, "forms": [{"form": "A", "Li": {"height_A": 1.34, "neighbours_A": {"Mo": [2.64, 2.67, 2.67, 2.8, 2.87, 2.87, 2.93, 2.98, 2.99, 3.0, 3.29, 3.3]}, "next_atom_beyond_those_A": 3.54, "Voronoi_volume_A3": 17.9, "from_the_nearest_Mo_site_A": 0.3, "Bader_charge_e": 0.83}, "emptiest_Mo_site_before_it_was_emptied": {"height_A": 1.36, "neighbours_A": {"Mo": [2.69, 2.71, 2.71, 2.72, 2.73, 2.73, 2.77, 2.77, 3.13, 3.14, 3.14, 3.17, 3.17]}, "next_atom_beyond_those_A": 3.85, "Voronoi_volume_A3": 15.9}, "nearest_atom_to_that_site_now_A": 2.43, "Li_to_that_A": 2.43, "over_the_lowest_form_eV": {"r²SCAN": 0.0}}, {"form": "B", "Li": {"height_A": 1.38, "neighbours_A": {"Mo": [2.68, 2.68, 2.7, 2.7, 2.73, 2.74, 2.82, 2.82, 3.02, 3.11, 3.11, 3.14, 3.14]}, "next_atom_beyond_those_A": 3.85, "Voronoi_volume_A3": 15.8, "from_the_nearest_Mo_site_A": 0.06, "Bader_charge_e": 0.82}, "emptiest_Mo_site_before_it_was_emptied": {"height_A": 1.36, "neighbours_A": {"Mo": [2.69, 2.71, 2.71, 2.72, 2.73, 2.73, 2.77, 2.77, 3.13, 3.14, 3.14, 3.17, 3.17]}, "next_atom_beyond_those_A": 3.85, "Voronoi_volume_A3": 15.9}, "nearest_atom_to_that_site_now_A": 2.55, "Li_to_that_A": 5.92, "over_the_lowest_form_eV": {"r²SCAN": 0.04}}, {"form": "C", "Li": {"height_A": 1.36, "neighbours_A": {"Mo": [2.67, 2.67, 2.76, 2.76, 2.77, 2.77, 2.89, 3.01, 3.02, 3.15, 3.23, 3.24]}, "next_atom_beyond_those_A": 3.63, "Voronoi_volume_A3": 17.9, "from_the_nearest_Mo_site_A": 0.15, "Bader_charge_e": 0.83}, "emptiest_Mo_site_before_it_was_emptied": {"height_A": 1.36, "neighbours_A": {"Mo": [2.69, 2.71, 2.71, 2.72, 2.73, 2.73, 2.77, 2.77, 3.13, 3.14, 3.14, 3.17, 3.17]}, "next_atom_beyond_those_A": 3.85, "Voronoi_volume_A3": 15.9}, "nearest_atom_to_that_site_now_A": 2.56, "Li_to_that_A": 2.58, "over_the_lowest_form_eV": {"r²SCAN": 0.05}}, {"form": "D", "Li": {"height_A": 1.39, "neighbours_A": {"Mo": [2.66, 2.68, 2.69, 2.69, 2.71, 2.75, 2.83, 2.83, 3.01, 3.11, 3.11, 3.14, 3.14]}, "next_atom_beyond_those_A": 3.83, "Voronoi_volume_A3": 15.7, "from_the_nearest_Mo_site_A": 0.06, "Bader_charge_e": 0.82}, "emptiest_Mo_site_before_it_was_emptied": {"height_A": 1.36, "neighbours_A": {"Mo": [2.69, 2.71, 2.71, 2.72, 2.73, 2.73, 2.77, 2.77, 3.13, 3.14, 3.14, 3.17, 3.17]}, "next_atom_beyond_those_A": 3.85, "Voronoi_volume_A3": 15.9}, "nearest_atom_to_that_site_now_A": 2.56, "Li_to_that_A": 5.87, "over_the_lowest_form_eV": {"r²SCAN": 0.05}}, {"form": "E", "Li": {"height_A": 1.38, "neighbours_A": {"Mo": [2.67, 2.68, 2.69, 2.69, 2.74, 2.78, 2.82, 2.82, 3.0, 3.11, 3.11, 3.11, 3.11]}, "next_atom_beyond_those_A": 3.89, "Voronoi_volume_A3": 15.7, "from_the_nearest_Mo_site_A": 0.06, "Bader_charge_e": 0.82}, "emptiest_Mo_site_before_it_was_emptied": {"height_A": 1.36, "neighbours_A": {"Mo": [2.69, 2.71, 2.71, 2.72, 2.73, 2.73, 2.77, 2.77, 3.13, 3.14, 3.14, 3.17, 3.17]}, "next_atom_beyond_those_A": 3.85, "Voronoi_volume_A3": 15.9}, "nearest_atom_to_that_site_now_A": 2.56, "Li_to_that_A": 3.83, "over_the_lowest_form_eV": {"r²SCAN": 0.16}}, {"form": "F", "Li": {"height_A": 1.16, "neighbours_A": {"Mo": [2.73, 2.76, 2.76, 2.77, 2.78, 2.82, 2.87, 3.06, 3.06, 3.18, 3.2, 3.2]}, "next_atom_beyond_those_A": 3.62, "Voronoi_volume_A3": 18.5, "from_the_nearest_Mo_site_A": 0.21, "Bader_charge_e": 0.83}, "emptiest_Mo_site_before_it_was_emptied": {"height_A": 1.36, "neighbours_A": {"Mo": [2.69, 2.71, 2.71, 2.72, 2.73, 2.73, 2.77, 2.77, 3.13, 3.14, 3.14, 3.17, 3.17]}, "next_atom_beyond_those_A": 3.85, "Voronoi_volume_A3": 15.9}, "nearest_atom_to_that_site_now_A": 2.52, "Li_to_that_A": 2.52, "over_the_lowest_form_eV": {"r²SCAN": 0.17}}, {"form": "G", "Li": {"height_A": 2.55, "neighbours_A": {"Mo": [2.73, 2.73, 2.75, 2.75, 2.75, 2.76, 2.87, 3.02, 3.05, 3.1, 3.16, 3.18, 3.19]}, "next_atom_beyond_those_A": 4.27, "Voronoi_volume_A3": 17.5, "from_the_nearest_Mo_site_A": 0.13, "Bader_charge_e": 0.83}, "emptiest_Mo_site_before_it_was_emptied": {"height_A": 1.36, "neighbours_A": {"Mo": [2.69, 2.71, 2.71, 2.72, 2.73, 2.73, 2.77, 2.77, 3.13, 3.14, 3.14, 3.17, 3.17]}, "next_atom_beyond_those_A": 3.85, "Voronoi_volume_A3": 15.9}, "nearest_atom_to_that_site_now_A": 2.55, "Li_to_that_A": 2.58, "over_the_lowest_form_eV": {"r²SCAN": 0.18}}, {"form": "H", "Li": {"height_A": 1.45, "neighbours_A": {"Mo": [2.69, 2.7, 2.72, 2.75, 2.79, 2.81, 2.94, 2.98, 3.0, 3.02, 3.2, 3.24]}, "next_atom_beyond_those_A": 3.76, "Voronoi_volume_A3": 17.8, "from_the_nearest_Mo_site_A": 0.22, "Bader_charge_e": 0.83}, "emptiest_Mo_site_before_it_was_emptied": {"height_A": 2.61, "neighbours_A": {"Mo": [2.71, 2.71, 2.72, 2.73, 2.73, 2.73, 2.73, 2.76, 3.14, 3.14, 3.14, 3.14, 3.15, 3.19]}, "next_atom_beyond_those_A": 4.44, "Voronoi_volume_A3": 15.6}, "nearest_atom_to_that_site_now_A": 2.5, "Li_to_that_A": 2.5, "over_the_lowest_form_eV": {"r²SCAN": 0.31}}, {"form": "I", "Li": {"height_A": 2.61, "neighbours_A": {"Mo": [2.73, 2.73, 2.73, 2.75, 2.75, 2.75, 2.77, 2.77, 3.08, 3.1, 3.1, 3.1, 3.12, 3.13]}, "next_atom_beyond_those_A": 4.42, "Voronoi_volume_A3": 15.7, "from_the_nearest_Mo_site_A": 0.01, "Bader_charge_e": 0.83}, "emptiest_Mo_site_before_it_was_emptied": {"height_A": 1.36, "neighbours_A": {"Mo": [2.69, 2.71, 2.71, 2.72, 2.73, 2.73, 2.77, 2.77, 3.13, 3.14, 3.14, 3.17, 3.17]}, "next_atom_beyond_those_A": 3.85, "Voronoi_volume_A3": 15.9}, "nearest_atom_to_that_site_now_A": 2.56, "Li_to_that_A": 4.43, "over_the_lowest_form_eV": {"r²SCAN": 0.37}}, {"form": "J", "Li": {"height_A": 2.62, "neighbours_A": {"Mo": [2.71, 2.71, 2.71, 2.76, 2.76, 2.77, 2.83, 3.06, 3.06, 3.12, 3.15, 3.15, 3.15]}, "next_atom_beyond_those_A": 4.32, "Voronoi_volume_A3": 17.4, "from_the_nearest_Mo_site_A": 0.08, "Bader_charge_e": 0.83}, "emptiest_Mo_site_before_it_was_emptied": {"height_A": 2.61, "neighbours_A": {"Mo": [2.71, 2.71, 2.72, 2.73, 2.73, 2.73, 2.73, 2.76, 3.14, 3.14, 3.14, 3.14, 3.15, 3.19]}, "next_atom_beyond_those_A": 4.44, "Voronoi_volume_A3": 15.6}, "nearest_atom_to_that_site_now_A": 2.64, "Li_to_that_A": 2.65, "over_the_lowest_form_eV": {"r²SCAN": 0.61}}], "lowest_form_over_the_lowest_state_of_Li_here_eV": {"r²SCAN": 2.65, "PBEsol": 2.66, "RPBE": 2.43}, "main_hops": [{"hop": 1, "between_forms": ["A", "C"], "atoms_that_move_A": [["Li", 2.28]], "Li_at_the_top": {"height_A": 1.26, "neighbours_A": {"Mo": [2.65, 2.65, 2.67, 2.7, 2.71, 2.8, 2.92]}, "next_atom_beyond_those_A": 3.27, "Voronoi_volume_A3": 19.1, "Bader_charge_e": 0.83}, "top_over_its_two_ends_eV": {"r²SCAN": [0.23, 0.18]}, "top_over_the_lowest_form_eV": {"r²SCAN": 0.23}}, {"hop": 2, "between_forms": ["G", "H"], "atoms_that_move_A": [["Li", 2.38]], "Li_at_the_top": {"height_A": 1.93, "neighbours_A": {"Mo": [2.65, 2.66, 2.66, 2.67, 2.69, 2.7]}, "next_atom_beyond_those_A": 3.28, "Voronoi_volume_A3": 19.2, "Bader_charge_e": 0.83}, "top_over_its_two_ends_eV": {"r²SCAN": [0.45, 0.31]}, "top_over_the_lowest_form_eV": {"r²SCAN": 0.62}}, {"hop": 3, "between_forms": ["one that isn't listed", "C"], "atoms_that_move_A": [["Mo", 2.39]], "Mo_at_the_top": {"height_A": 0.24, "neighbours_A": {"Mo": [2.6, 2.6, 2.74, 2.74, 2.78, 3.17], "Li": [2.91]}, "next_atom_beyond_those_A": 3.27, "Voronoi_volume_A3": 19.6, "Bader_charge_e": 0.07}, "top_over_the_lowest_form_eV": {"r²SCAN": 1.22}}, {"hop": 4, "between_forms": ["E", "F"], "atoms_that_move_A": [["Mo", 2.65]], "Mo_at_the_top": {"height_A": 1.32, "neighbours_A": {"Mo": [2.62, 2.64, 2.65, 2.73, 2.73, 2.88, 3.15, 3.15], "Li": [3.01]}, "next_atom_beyond_those_A": 3.63, "Voronoi_volume_A3": 19.1, "Bader_charge_e": 0.01}, "top_over_its_two_ends_eV": {"r²SCAN": [1.17, 1.16]}, "top_over_the_lowest_form_eV": {"r²SCAN": 1.33}}, {"hop": 5, "between_forms": ["one that isn't listed", "one that isn't listed"], "atoms_that_move_A": [["Mo", 2.63]], "Mo_at_the_top": {"height_A": 1.73, "neighbours_A": {"Mo": [2.6, 2.65, 2.69, 2.72, 2.74, 2.77, 3.1, 3.18, 3.18]}, "next_atom_beyond_those_A": 3.58, "Voronoi_volume_A3": 19.1, "Bader_charge_e": 0.11}, "top_over_the_lowest_form_eV": {"r²SCAN": 1.41}}, {"hop": 6, "between_forms": ["I", "J"], "atoms_that_move_A": [["Mo", 2.6]], "Mo_at_the_top": {"height_A": 1.8, "neighbours_A": {"Mo": [2.65, 2.68, 2.68, 2.69, 2.7, 2.71]}, "next_atom_beyond_those_A": 3.17, "Voronoi_volume_A3": 19.0, "Bader_charge_e": 0.06}, "top_over_its_two_ends_eV": {"r²SCAN": [1.12, 0.88]}, "top_over_the_lowest_form_eV": {"r²SCAN": 1.49}}], "lowest_route_along_[1-10]": {"hops_in_a_repeat": 14, "repeat_A": {"[1-10]": 4.46, "[11-1]": 0.0}, "highest_hop": 6, "migration_barrier_eV": {"r²SCAN": 1.49, "PBEsol": 1.39, "RPBE": 1.32}}, "lowest_route_along_[11-1]": {"hops_in_a_repeat": 5, "repeat_A": {"[1-10]": 0.0, "[11-1]": 2.73}, "highest_hop": 4, "migration_barrier_eV": {"r²SCAN": 1.33, "PBEsol": 1.22, "RPBE": 1.16}}}, {"defect": "Li as an interstitial, or on a site beside an interstitial Mo atom", "searched": {"PET-MAD": {"starts": 114, "forms": 30, "paths": 337}, "r²SCAN": {"forms": 6, "paths": 7, "further_tops_looked_at": 33}}, "forms": [{"form": "A", "Li": {"height_A": 1.24, "neighbours_A": {"Mo": [2.09, 2.1]}, "next_atom_beyond_those_A": 2.57, "Voronoi_volume_A3": 12.8, "from_the_nearest_Mo_site_A": 0.97, "Bader_charge_e": 0.77}, "Mo_atom_farthest_off_a_site": {"height_A": 1.16, "neighbours_A": {"Li": [2.09], "Mo": [2.36]}, "next_atom_beyond_those_A": 2.65, "Voronoi_volume_A3": 13.8, "from_the_nearest_Mo_site_A": 1.15}, "Li_to_that_A": 2.09, "host_atoms_well_off_their_sites": 1, "over_the_lowest_form_eV": {"r²SCAN": 0.0}}, {"form": "B", "Li": {"height_A": 0.0, "neighbours_A": {"Mo": [2.14, 2.15, 2.15, 2.31, 2.31]}, "next_atom_beyond_those_A": 2.67, "Voronoi_volume_A3": 11.2, "from_the_nearest_Mo_site_A": 1.74, "Bader_charge_e": 0.75}, "over_the_lowest_form_eV": {"r²SCAN": 0.11}}, {"form": "C", "Li": {"height_A": 0.05, "neighbours_A": {"Mo": [2.03, 2.03]}, "next_atom_beyond_those_A": 2.57, "Voronoi_volume_A3": 12.4, "from_the_nearest_Mo_site_A": 1.3, "Bader_charge_e": 0.76}, "over_the_lowest_form_eV": {"r²SCAN": 0.76}}], "lowest_form_over_the_lowest_state_of_Li_here_eV": {"r²SCAN": 2.87, "PBEsol": 2.93, "RPBE": 2.88}, "main_hops": [{"hop": 1, "between_forms": ["B", "C"], "atoms_that_move_A": [["Li", 1.82]], "Li_at_the_top": {"height_A": 0.1, "neighbours_A": {"Mo": [1.98, 2.1, 2.33, 2.34]}, "next_atom_beyond_those_A": 2.6, "Voronoi_volume_A3": 12.1, "Bader_charge_e": 0.76}, "top_over_its_two_ends_eV": {"r²SCAN": [0.84, 0.19]}, "top_over_the_lowest_form_eV": {"r²SCAN": 0.95}}, {"hop": 2, "between_forms": ["C", "B"], "atoms_that_move_A": [["Li", 2.52], ["Mo", 0.94]], "Li_at_the_top": {"height_A": 1.5, "neighbours_A": {"Mo": [2.04, 2.19, 2.19, 2.27, 2.47]}, "next_atom_beyond_those_A": 2.66, "Voronoi_volume_A3": 11.6, "Bader_charge_e": 0.75}, "top_over_its_two_ends_eV": {"r²SCAN": [0.29, 0.94]}, "top_over_the_lowest_form_eV": {"r²SCAN": 1.05}}], "lowest_route_along_[1-10]": {"hops_in_a_repeat": 3, "repeat_A": {"[1-10]": 4.46, "[11-1]": 0.0}, "highest_hop": 1, "migration_barrier_eV": {"r²SCAN": 0.95, "PBEsol": 0.96, "RPBE": 0.92}}, "lowest_route_along_[11-1]": {"hops_in_a_repeat": 2, "repeat_A": {"[1-10]": 0.0, "[11-1]": 2.73}, "highest_hop": 2, "migration_barrier_eV": {"r²SCAN": 1.05, "PBEsol": 1.01, "RPBE": 0.99}}}], "result": {"in the perfect crystal": {"carried_in_r²SCAN_by": "Li in place of Mo, with one Mo vacancy", "activation_energy_eV": {"r²SCAN": 4.4, "PBEsol": 4.25, "RPBE": 3.96}}, "along [1-10]": {"carried_in_r²SCAN_by": "Li as an interstitial, or on a site beside an interstitial Mo atom", "activation_energy_eV": {"r²SCAN": 3.82, "PBEsol": 3.89, "RPBE": 3.75}}, "along [11-1]": {"carried_in_r²SCAN_by": "Li as an interstitial, or on a site beside an interstitial Mo atom", "activation_energy_eV": {"r²SCAN": 3.92, "PBEsol": 3.88, "RPBE": 3.58}}, "segregation_energy_eV_negative_if_bound": {"r²SCAN": -0.11, "PBEsol": -0.05, "RPBE": -0.06}, "easiest_top_over_the_lowest_state_in_the_perfect_crystal_eV": {"r²SCAN": 3.71, "PBEsol": 3.83, "RPBE": 3.52}, "easiest_direction_less_the_perfect_crystal_eV": {"r²SCAN": -0.58, "PBEsol": -0.38, "RPBE": -0.38}, "agreement": "The methods agree on the sign. In r²SCAN, PBEsol and RPBE the activation energy is lower along the boundary. They span 0.20 eV, or 34% of the largest.", "with_the_segregation_energy_counted": {"about": "That difference plus the segregation energy is the change in the activation energy of the flux of Li, while it's dilute and in equilibrium with the perfect crystal. A strongly bound one soon fills its sites, and then gains less.", "easiest_direction_less_the_perfect_crystal_eV": {"r²SCAN": -0.69, "PBEsol": -0.42, "RPBE": -0.44}, "agreement": "The methods agree on the sign. In r²SCAN, PBEsol and RPBE that flux has a lower activation energy along the boundary. They span 0.27 eV, or 39% of the largest."}, "log10_rates": {"about": "The common logarithm of (kT/h) exp(−E/kT), per second, with that activation energy as E. The prefactor is assumed, and entropies and correlation are left out, so it may be off by a few powers of ten.", "at_100_C": {"easiest direction": {"r²SCAN": -38.7, "PBEsol": -39.5, "RPBE": -35.5, "spread": 4.0}, "perfect crystal": {"r²SCAN": -46.5, "PBEsol": -44.5, "RPBE": -40.6, "spread": 5.9}}, "at_400_C": {"easiest direction": {"r²SCAN": -15.5, "PBEsol": -15.9, "RPBE": -13.7, "spread": 2.2}, "perfect crystal": {"r²SCAN": -19.8, "PBEsol": -18.7, "RPBE": -16.5, "spread": 3.3}}}}, "structures": {"of": "Li as an interstitial, or on a site beside an interstitial Mo atom, at the boundary, relaxed in r²SCAN", "cell_A": [[8.9117, 0.0, 0.0], [4.4559, 8.186, 0.0], [0.0, 0.0, 25.8702]], "boundary_at_z_A": 12.94, "symbols": "Mo Mo Mo Mo Mo Mo Mo Mo Mo Mo Mo Mo Mo Mo Mo Mo Mo Mo Mo Mo Mo Mo Mo Mo Mo Mo Mo Mo Mo Mo Mo Mo Mo Mo Mo Mo Mo Mo Mo Mo Mo Mo Mo Mo Mo Mo Mo Mo Mo Mo Mo Mo Mo Mo Mo Mo Mo Mo Mo Mo Mo Mo Mo Mo Mo Mo Mo Mo Mo Mo Mo Mo Mo Mo Mo Mo Mo Mo Mo Mo Mo Mo Mo Mo Mo Mo Mo Mo Mo Mo Mo Mo Mo Mo Mo Mo Mo Mo Mo Mo Mo Mo Mo Mo Mo Mo Mo Mo Mo Mo Mo Mo Mo Mo Mo Mo Mo Mo Mo Mo Li", "lowest_form_A": [[2.23, 0.47, 0.0], [0.0, 2.27, 1.36], [0.0, 2.27, 24.51], [6.68, 0.47, 0.0], [4.46, 2.27, 1.36], [4.46, 2.27, 24.51], [6.68, 3.2, 0.0], [4.46, 5.0, 1.36], [4.46, 5.0, 24.51], [6.68, 5.92, 0.0], [4.46, 7.73, 1.36], [4.46, 7.73, 24.51], [11.14, 3.2, 0.0], [8.91, 5.0, 1.36], [8.91, 5.0, 24.51], [11.14, 5.92, 0.0], [8.91, 7.73, 1.36], [8.91, 7.73, 24.51], [2.23, 1.37, 2.61], [-0.0, 0.45, 3.89], [2.22, 2.27, 5.17], [-0.0, 1.36, 6.46], [2.22, 0.46, 7.74], [-0.01, 2.28, 9.01], [2.23, 1.36, 10.3], [-0.01, 0.45, 11.5], [2.23, 2.26, 12.87], [-0.01, 1.22, 14.06], [2.19, 1.34, 15.58], [-0.01, 2.31, 16.82], [2.22, 0.45, 18.14], [-0.0, 1.37, 19.41], [2.23, 2.27, 20.7], [-0.0, 0.44, 21.98], [2.23, 1.37, 23.26], [6.68, 1.37, 2.61], [4.45, 0.45, 3.89], [6.68, 2.27, 5.17], [4.45, 1.36, 6.46], [6.68, 0.46, 7.74], [4.45, 2.28, 9.03], [6.67, 1.36, 10.3], [4.45, 0.46, 11.6], [6.67, 2.25, 12.87], [4.45, 0.43, 14.33], [6.7, 1.34, 15.58], [4.45, 2.24, 16.87], [6.69, 0.46, 18.14], [4.45, 1.36, 19.42], [6.68, 2.27, 20.7], [4.45, 0.44, 21.98], [6.68, 1.37, 23.26], [6.68, 4.1, 2.61], [4.45, 3.17, 3.89], [6.68, 5.0, 5.17], [4.45, 4.09, 6.46], [6.68, 3.18, 7.74], [4.45, 5.01, 9.03], [6.67, 4.09, 10.31], [4.45, 3.22, 11.58], [6.68, 5.0, 12.9], [4.45, 2.86, 14.3], [6.63, 4.1, 15.56], [4.45, 4.98, 16.81], [6.68, 3.18, 18.12], [4.45, 4.09, 19.4], [6.68, 5.0, 20.7], [4.45, 3.17, 21.98], [6.68, 4.1, 23.26], [6.68, 6.83, 2.61], [4.45, 5.9, 3.89], [6.68, 7.72, 5.17], [4.45, 6.82, 6.45], [6.68, 5.91, 7.74], [4.45, 7.72, 9.03], [6.68, 6.81, 10.3], [4.45, 5.92, 11.6], [6.71, 7.73, 12.9], [4.45, 7.05, 14.1], [6.68, 6.8, 15.59], [4.45, 7.73, 16.83], [6.67, 5.91, 18.14], [4.45, 6.82, 19.41], [6.68, 7.73, 20.7], [4.45, 5.9, 21.98], [6.68, 6.83, 23.26], [11.14, 4.1, 2.61], [8.91, 3.17, 3.89], [11.14, 5.0, 5.17], [8.91, 4.09, 6.46], [11.14, 3.18, 7.75], [8.9, 5.0, 9.03], [11.14, 4.09, 10.31], [8.9, 3.15, 11.56], [11.13, 5.0, 12.9], [8.9, 3.62, 14.23], [11.18, 4.1, 15.56], [8.91, 5.02, 16.86], [11.13, 3.18, 18.12], [8.91, 4.09, 19.42], [11.14, 5.0, 20.7], [8.91, 3.17, 21.98], [11.14, 4.1, 23.26], [11.14, 6.83, 2.61], [8.91, 5.9, 3.89], [11.14, 7.73, 5.17], [8.91, 6.82, 6.46], [11.13, 5.91, 7.74], [8.91, 7.73, 9.04], [11.13, 6.81, 10.3], [8.9, 5.88, 11.6], [11.1, 7.72, 12.9], [8.9, 6.05, 14.33], [11.13, 6.8, 15.59], [8.91, 7.73, 16.88], [11.14, 5.91, 18.14], [8.91, 6.82, 19.42], [11.14, 7.73, 20.7], [8.91, 5.9, 21.98], [11.14, 6.83, 23.26], [4.45, 4.96, 14.18]], "top_of_the_easiest_route_A": [[2.23, 0.47, 0.0], [0.0, 2.27, 1.36], [0.0, 2.27, 24.51], [6.68, 0.47, 0.0], [4.46, 2.27, 1.36], [4.46, 2.27, 24.51], [6.68, 3.2, 0.0], [4.46, 5.0, 1.36], [4.46, 5.0, 24.51], [6.68, 5.92, 0.0], [4.46, 7.73, 1.36], [4.46, 7.73, 24.51], [11.14, 3.2, 0.0], [8.91, 5.0, 1.36], [8.91, 5.0, 24.51], [11.14, 5.92, 0.0], [8.91, 7.73, 1.36], [8.91, 7.73, 24.51], [2.23, 1.39, 2.61], [-0.0, 0.48, 3.89], [2.22, 2.32, 5.17], [-0.0, 1.43, 6.46], [2.22, 0.53, 7.75], [-0.01, 2.37, 9.02], [2.21, 1.46, 10.34], [0.03, 0.6, 11.59], [0.06, 0.35, 14.28], [2.22, 1.24, 15.56], [-0.01, 2.18, 16.87], [2.23, 0.37, 18.13], [0.0, 1.29, 19.42], [2.22, 2.22, 20.71], [-0.0, 0.41, 21.98], [2.23, 1.35, 23.27], [6.68, 1.39, 2.6], [4.45, 0.48, 3.89], [6.68, 2.32, 5.17], [4.45, 1.43, 6.46], [6.68, 0.54, 7.74], [4.44, 2.37, 9.02], [6.69, 1.46, 10.31], [4.54, 0.56, 11.53], [6.64, 2.16, 12.98], [4.54, 0.23, 14.36], [6.69, 1.25, 15.58], [4.44, 2.17, 16.85], [6.68, 0.37, 18.14], [4.45, 1.3, 19.42], [6.68, 2.22, 20.71], [4.46, 0.41, 21.99], [6.68, 1.35, 23.27], [6.68, 4.12, 2.61], [4.45, 3.21, 3.89], [6.68, 5.04, 5.17], [4.45, 4.16, 6.45], [6.68, 3.26, 7.74], [4.45, 5.1, 9.02], [6.65, 4.18, 10.31], [4.4, 3.31, 11.58], [6.63, 4.78, 12.99], [4.39, 3.03, 14.29], [6.65, 3.97, 15.6], [4.45, 4.9, 16.87], [6.68, 3.1, 18.14], [4.45, 4.02, 19.42], [6.68, 4.95, 20.71], [4.45, 3.14, 21.98], [6.68, 4.08, 23.27], [6.68, 6.85, 2.61], [4.45, 5.94, 3.89], [6.68, 7.78, 5.17], [4.45, 6.88, 6.46], [6.68, 5.99, 7.74], [4.46, 7.83, 9.03], [6.68, 6.91, 10.32], [4.42, 6.03, 11.55], [6.64, 7.21, 12.98], [4.42, 5.76, 14.33], [6.68, 6.69, 15.58], [4.46, 7.64, 16.85], [6.68, 5.82, 18.14], [4.46, 6.75, 19.42], [6.68, 7.68, 20.71], [4.45, 5.87, 21.98], [6.68, 6.81, 23.27], [11.14, 4.12, 2.61], [8.91, 3.21, 3.89], [11.14, 5.04, 5.17], [8.91, 4.16, 6.45], [11.13, 3.26, 7.74], [8.9, 5.11, 9.01], [11.12, 4.22, 10.25], [8.82, 3.38, 11.56], [11.11, 5.19, 12.9], [8.82, 3.1, 14.36], [11.12, 3.98, 15.6], [8.91, 4.91, 16.88], [11.14, 3.1, 18.14], [8.91, 4.02, 19.42], [11.14, 4.95, 20.71], [8.91, 3.14, 21.99], [11.14, 4.08, 23.27], [11.14, 6.84, 2.61], [8.91, 5.94, 3.89], [11.14, 7.78, 5.17], [8.9, 6.89, 6.45], [11.13, 6.0, 7.73], [8.91, 7.83, 9.02], [11.15, 6.92, 10.28], [8.91, 6.08, 11.57], [11.2, 7.78, 12.94], [8.91, 5.78, 14.34], [11.17, 6.71, 15.58], [8.91, 7.63, 16.87], [11.14, 5.83, 18.14], [8.91, 6.76, 19.43], [11.14, 7.68, 20.71], [8.91, 5.87, 21.99], [11.14, 6.81, 23.27], [1.96, 2.81, 12.85], [2.81, 1.03, 13.04]]}, "run_times": ["search for forms and paths on the learned potential PET-MAD, 39 runs (119 to 129 atoms): 1 to 4,177 s each on 8 vCPUs (AMD EPYC 9755).", "search for forms and paths on the learned potential PET-MAD, 2 runs (119 to 121 atoms): 2,304 to 2,624 s each on 16 vCPUs (AMD EPYC 9755).", "force constants on the learned potential PET-MAD, from which DFT's optimiser starts, 20 runs (119 to 121 atoms): 34 to 203 s each on 8 vCPUs (AMD EPYC 9755).", "r²SCAN relaxations of forms, paths and saddles in the DFT code, 27 runs (119 to 121 atoms): 13 to 145 s each on one H100.", "r²SCAN single point, with a search for lower electronic states, in the DFT code, 31 runs (119 to 129 atoms): 32 to 56 s each on one H100.", "PBEsol stresses of the perfect crystal, for its lattice, in the DFT code (1 atoms): 5 s on 16 vCPUs (AMD EPYC).", "PBEsol single point, with a search for lower electronic states, in the DFT code, 10 runs (120 to 129 atoms): 20 to 32 s each on one H100.", "RPBE stresses of the perfect crystal, for its lattice, in the DFT code (1 atoms): 4 s on 16 vCPUs (AMD EPYC).", "RPBE single point, with a search for lower electronic states, in the DFT code, 10 runs (120 to 129 atoms): 15 to 26 s each on one H100.", "PBEsol single point, with a search for lower electronic states, in the DFT code, 4 runs (119 atoms): 589 to 713 s each on 8 vCPUs (AMD EPYC 9755).", "RPBE single point, with a search for lower electronic states, in the DFT code, 4 runs (119 atoms): 737 to 914 s each on 8 vCPUs (AMD EPYC 9755).", "r²SCAN single point, with a search for lower electronic states, in the DFT code (120 atoms): 39 s on one H200.", "PBEsol single point, with a search for lower electronic states, in the DFT code (120 atoms): 22 s on one H200.", "RPBE single point, with a search for lower electronic states, in the DFT code (120 atoms): 23 s on one H200.", "r²SCAN relaxations of forms, paths and saddles in the DFT code, 39 runs (127 to 129 atoms): 304 to 3,798 s each on 8 vCPUs (AMD EPYC 9755).", "r²SCAN single point, with a search for lower electronic states, in the DFT code (128 atoms): 265 s on 16 vCPUs (AMD EPYC).", "PBEsol single point, with a search for lower electronic states, in the DFT code (128 atoms): 143 s on 16 vCPUs (AMD EPYC).", "RPBE single point, with a search for lower electronic states, in the DFT code (128 atoms): 108 s on 16 vCPUs (AMD EPYC)."]}